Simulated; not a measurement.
{"material": "amorphous SiO₂/largely crystalline HfO₂ with an oxide layer of 75% Pb and 25% Sm", "family": "dipole layers between amorphous silica and largely crystalline hafnia", "design": {"dopant": "Pb", "codopant": "Sm", "share": 25}, "added_cations_1e14_per_cm2": {"Pb": 5.44, "Sm": 1.81}, "method": "Learned potentials made this structure. NEP89 quenched the two films, and PET-MAD relaxed them, and then, with every mass set to 25 u, melted the middle of the stack at 5000 K, held it at 3200 K for 4.5 ps, cooled it to 1400 K in 9 ps and then to 100 K, and relaxed it. r²SCAN in our DFT code at 500 eV (PAW, Γ point, dipole correction) then relaxed it for up to 12 steps, towards 0.12 eV/Å. Atoms tagged 0 stayed where the potentials put them, and those tagged 2 moved as one body. The undoped stacks' and crystalline oxides' values were calculated beforehand in our DFT code, with the same PAW files. A threshold shift is the vacuum step of a blank, which is the same stack with a layer of HfO₂, less this stack's. The learned potential is poor for open 4f shells, so it melted Y in place of Sm, and only the DFT relaxation tells the two apart. There Sm is trivalent, with its 4f electrons held in the core, so their levels are left out of the gap.", "check_against_measurements": "This method missed its check: for six elements, differences between mean shifts were 0.32 V off, where 0.25 was allowed and predicting no change gives 0.44. That supports a large change's direction, and not its size. The other quantities are unchecked. No measured shift was compared for Pb. No measured shift was compared for Sm.", "limits": "There is no silicon channel, gate metal or fixed charge, and the layer was put at the interface by hand. The potentials have no explicit long-range electrostatics. PET-MAD's energies favour large dipoles more than r²SCAN's do, so it probably exaggerates differences between layers. The slab's free faces can set its gap. The melt's height is fixed by an assumed volume for each oxide, which the added thickness mostly repeats.", "note": "This is one small glass. Its step scatters from glass to glass by 0.6 to 1.2 V, depending on the layer, so only the mean of many is a prediction. A state's shares are as our DFT code divides it among the atoms, and another division would give other shares.", "caution": "Some of these results are doubtful; see the notes after them.", "zero_of_the_shifts": "The blank only adds HfO₂ to HfO₂, which should shift nothing, yet its vacuum step lies 0.26 ± 0.05 V from that of the stack with no layer, for an unknown cause. So the zero of these shifts is unsure by about that much, and those from the blank were mostly more negative than the measured ones.", "threshold_shift_of_all_cells_V": {"mean": -0.701, "standard_error": 0.072, "cells": 126, "mean_from_the_stack_with_no_layer": -0.436}, "r2SCAN": {"vacuum_step_hafnia_less_silica_eV": -1.065, "slab_gap_eV": 2.911, "highest_filled_state_shares": {"O": 0.71, "Si": 0.02, "Hf": 0.02, "Sm": 0.0, "Pb": 0.24}, "lowest_empty_state_shares": {"O": 0.33, "Si": 0.01, "Hf": 0.04, "Sm": 0.0, "Pb": 0.62}, "threshold_shift_V": -0.879, "largest_force_left_eV_per_angstrom": 0.083, "dopants": {"Pb": {"effective_coordination_number": 3.35, "oxygen_bond_angstrom": 2.312, "share_of_its_oxygens_on_Si": 0.71, "share_of_its_oxygens_on_Hf": 0.41}, "Sm": {"effective_coordination_number": 6.09, "oxygen_bond_angstrom": 2.363, "share_of_its_oxygens_on_Si": 0.18, "share_of_its_oxygens_on_Hf": 0.91}}, "Si_O_Si_bridges": 42, "oxygens_on_one_Si": 12, "O_O_bonds": 0}, "structure_from_the_learned_potentials": {"cell_angstrom": [10.5, 10.5, 30.0], "elements": "O O O O O Si Si O Si Si Si Si O O O O O O Si O O O Si O Si Si O Si Si O O O O O O Si O O O O Si O O O O Si Si Si O O O Si Si Si O O O O O O O Si O O O Si O O Si Si O O Hf Hf O Hf Hf O Hf O O O O O Hf O O O O Hf O O Hf Hf Hf Hf Hf O Hf O O Hf Hf O O O O O O O O Hf O O Hf O Hf O O O O O Hf O O Hf O O O O O Hf O O O O Hf O Hf O O O Hf O Sm O Pb Pb O Pb O O Pb O Pb Pb O Sm O O O", "tags": "11100010101011010011110001001100010111001110101101010011110111000111000021212112221112111112212111112221211122222222222121111112212221112112122211111111111111111", "positions_angstrom": [[7.718, 0.568, 10.358], [1.375, 7.815, 10.054], [9.258, 0.385, 13.21], [3.056, 2.138, 5.522], [9.836, 2.84, 7.814], [6.588, 8.017, 8.771], [9.425, 7.898, 11.676], [6.633, 6.939, 7.567], [2.863, 8.247, 9.584], [5.746, 5.693, 7.079], [5.494, 3.955, 11.567], [9.728, 3.36, 6.26], [9.37, 9.138, 10.635], [10.494, 3.138, 14.747], [7.892, 8.933, 8.616], [3.006, 1.578, 11.28], [4.562, 0.267, 6.689], [6.863, 2.815, 7.754], [6.609, 6.762, 11.681], [0.809, 2.507, 12.41], [5.81, 3.04, 12.877], [6.451, 7.342, 10.199], [1.737, 2.535, 6.355], [1.404, 1.349, 7.431], [3.181, 6.99, 6.934], [0.791, 6.299, 10.173], [0.522, 5.616, 8.764], [4.098, 9.515, 7.556], [0.138, 10.005, 13.222], [3.764, 9.15, 13.452], [2.936, 9.624, 8.707], [5.341, 8.984, 8.445], [10.031, 4.957, 6.385], [1.089, 10.472, 11.998], [1.696, 6.51, 6.533], [1.439, 1.42, 11.305], [3.806, 8.354, 10.879], [3.471, 0.168, 15.578], [3.284, 7.019, 8.569], [5.412, 4.876, 8.44], [3.936, 7.955, 12.456], [0.572, 1.635, 9.94], [6.628, 5.148, 11.59], [1.871, 3.975, 7.124], [5.008, 2.887, 15.536], [6.883, 3.196, 6.16], [2.666, 5.282, 12.287], [1.364, 3.098, 13.862], [3.531, 8.483, 6.433], [1.935, 4.569, 13.526], [0.426, 2.668, 5.399], [1.929, 10.133, 15.887], [5.512, 3.273, 8.554], [0.095, 1.511, 8.387], [9.921, 6.513, 11.017], [7.949, 7.492, 12.287], [4.052, 4.616, 11.814], [10.252, 8.43, 12.964], [6.562, 4.777, 6.03], [7.216, 1.707, 14.501], [2.499, 2.209, 14.533], [8.628, 10.079, 9.473], [9.449, 0.382, 8.289], [4.343, 6.039, 6.354], [8.344, 2.953, 5.552], [6.238, 3.024, 14.517], [5.574, 3.077, 10.19], [5.436, 7.299, 12.632], [0.892, 5.282, 7.225], [4.426, 1.811, 6.312], [4.299, 2.592, 7.736], [5.72, 2.302, 5.464], [7.372, 1.824, 24.17], [0.376, 2.956, 20.516], [2.119, 0.68, 24.59], [0.395, 8.268, 20.489], [3.871, 1.831, 24.17], [5.658, 9.445, 20.793], [9.094, 0.386, 19.166], [2.116, 5.934, 24.598], [0.368, 3.084, 22.591], [9.119, 8.374, 24.539], [7.234, 4.132, 19.026], [9.113, 1.016, 17.171], [2.052, 0.305, 19.15], [5.624, 0.68, 24.593], [9.076, 4.262, 20.919], [0.247, 4.299, 18.947], [4.154, 4.126, 18.919], [7.296, 2.767, 20.524], [5.482, 1.675, 20.645], [0.366, 5.609, 22.783], [3.867, 7.084, 24.168], [3.425, 2.129, 16.548], [9.12, 9.742, 23.061], [5.635, 5.503, 19.409], [7.4, 8.131, 20.363], [2.156, 4.218, 20.846], [8.894, 5.298, 19.098], [0.336, 9.584, 18.981], [9.117, 5.932, 24.601], [0.368, 1.827, 24.171], [5.62, 9.745, 23.065], [5.61, 4.214, 21.015], [5.619, 5.936, 24.597], [1.95, 7.047, 20.107], [7.306, 1.434, 19.017], [2.159, 9.5, 20.899], [7.371, 0.359, 22.773], [5.618, 3.122, 24.545], [9.12, 3.119, 24.553], [2.118, 9.748, 23.061], [2.116, 8.375, 24.534], [0.368, 8.335, 22.581], [7.37, 7.081, 24.17], [0.368, 0.362, 22.775], [9.118, 4.491, 23.078], [7.378, 3.082, 22.592], [5.615, 8.376, 24.54], [1.616, 0.852, 16.97], [3.87, 8.336, 22.581], [2.155, 1.671, 20.643], [3.852, 2.837, 20.455], [9.18, 4.939, 17.083], [7.466, 9.447, 18.874], [5.657, 0.238, 19.094], [5.629, 6.964, 20.781], [7.374, 8.331, 22.583], [3.868, 5.608, 22.785], [7.178, 4.322, 14.726], [3.872, 0.362, 22.777], [5.619, 4.496, 23.075], [2.121, 3.121, 24.545], [5.706, 0.11, 17.083], [9.122, 1.745, 20.718], [3.811, 9.485, 18.887], [0.367, 7.083, 24.167], [3.765, 1.534, 18.567], [3.836, 8.068, 20.346], [9.118, 0.675, 24.591], [9.069, 9.464, 20.934], [7.371, 5.608, 22.784], [2.116, 4.494, 23.074], [3.871, 3.084, 22.588], [2.328, 5.26, 18.753], [7.251, 6.644, 18.762], [8.918, 2.775, 13.113], [7.208, 10.359, 12.356], [2.879, 6.784, 12.795], [7.846, 6.041, 15.855], [2.153, 3.582, 17.024], [0.865, 10.164, 14.654], [4.378, 8.652, 16.548], [0.362, 1.654, 18.956], [4.026, 0.865, 13.201], [7.654, 10.418, 15.988], [2.125, 8.712, 16.585], [0.025, 2.835, 17.027], [9.343, 7.004, 20.128], [1.726, 5.278, 10.98], [4.114, 6.724, 18.727]]}, "structure_after_r2SCAN": {"cell_angstrom": [10.5, 10.5, 30.0], "elements": "O O O O O Si Si O Si Si Si Si O O O O O O Si O O O Si O Si Si O Si Si O O O O O O Si O O O O Si O O O O Si Si Si O O O Si Si Si O O O O O O O Si O O O Si O O Si Si O O Hf Hf O Hf Hf O Hf O O O O O Hf O O O O Hf O O Hf Hf Hf Hf Hf O Hf O O Hf Hf O O O O O O O O Hf O O Hf O Hf O O O O O Hf O O Hf O O O O O Hf O O O O Hf O Hf O O O Hf O Sm O Pb Pb O Pb O O Pb O Pb Pb O Sm O O O", "tags": "11100010101011010011110001001100010111001110101101010011110111000111000021212112221112111112212111112221211122222222222121111112212221112112122211111111111111111", "positions_angstrom": [[7.727, 0.551, 10.377], [1.403, 7.813, 10.07], [9.287, 0.398, 13.094], [3.056, 2.138, 5.522], [9.836, 2.84, 7.814], [6.588, 8.017, 8.771], [9.455, 7.892, 11.64], [6.633, 6.939, 7.567], [2.885, 8.249, 9.589], [5.746, 5.693, 7.079], [5.539, 3.962, 11.519], [9.728, 3.36, 6.26], [9.404, 9.121, 10.595], [10.463, 3.223, 14.538], [7.892, 8.933, 8.616], [3.06, 1.561, 11.18], [4.562, 0.267, 6.689], [6.863, 2.815, 7.754], [6.656, 6.727, 11.65], [0.86, 2.55, 12.282], [5.814, 3.042, 12.816], [6.458, 7.332, 10.188], [1.737, 2.535, 6.355], [1.404, 1.349, 7.431], [3.181, 6.99, 6.934], [0.82, 6.297, 10.168], [0.522, 5.616, 8.764], [4.098, 9.515, 7.556], [0.153, 10.013, 13.153], [3.905, 9.133, 13.439], [2.936, 9.624, 8.707], [5.341, 8.984, 8.445], [10.031, 4.957, 6.385], [1.157, 10.482, 11.971], [1.696, 6.51, 6.533], [1.496, 1.418, 11.246], [3.855, 8.36, 10.862], [3.444, 0.171, 15.479], [3.284, 7.019, 8.569], [5.412, 4.876, 8.44], [4.006, 7.94, 12.434], [0.582, 1.618, 9.918], [6.712, 5.116, 11.534], [1.871, 3.975, 7.124], [5.013, 2.9, 15.417], [6.883, 3.196, 6.16], [2.728, 5.301, 12.236], [1.375, 3.119, 13.743], [3.531, 8.483, 6.433], [2.045, 4.56, 13.478], [0.426, 2.668, 5.399], [1.916, 10.116, 15.81], [5.512, 3.273, 8.554], [0.095, 1.511, 8.387], [9.95, 6.497, 11.007], [7.987, 7.464, 12.255], [4.117, 4.674, 11.72], [10.287, 8.432, 12.916], [6.562, 4.777, 6.03], [7.212, 1.654, 14.355], [2.456, 2.167, 14.419], [8.628, 10.079, 9.471], [9.449, 0.382, 8.289], [4.343, 6.039, 6.354], [8.344, 2.953, 5.552], [6.276, 2.999, 14.436], [5.601, 3.053, 10.17], [5.474, 7.217, 12.608], [0.892, 5.282, 7.225], [4.426, 1.811, 6.312], [4.299, 2.592, 7.736], [5.72, 2.302, 5.464], [7.313, 1.959, 23.984], [0.328, 3.075, 20.34], [2.06, 0.815, 24.403], [0.35, 8.37, 20.316], [3.812, 1.966, 23.983], [5.603, 9.578, 20.614], [9.048, 0.487, 19.038], [2.057, 6.069, 24.411], [0.31, 3.219, 22.404], [9.06, 8.509, 24.352], [7.191, 4.258, 18.818], [9.057, 1.026, 17.025], [1.997, 0.417, 19.021], [5.565, 0.815, 24.406], [9.01, 4.407, 20.73], [0.16, 4.38, 18.756], [4.126, 4.254, 18.707], [7.249, 2.91, 20.345], [5.43, 1.823, 20.476], [0.308, 5.744, 22.596], [3.808, 7.219, 23.981], [3.414, 2.133, 16.412], [9.061, 9.876, 22.874], [5.588, 5.637, 19.216], [7.343, 8.253, 20.176], [2.105, 4.355, 20.638], [8.84, 5.434, 18.906], [0.291, 9.675, 18.817], [9.058, 6.067, 24.414], [0.309, 1.962, 23.984], [5.561, 9.88, 22.878], [5.556, 4.357, 20.82], [5.56, 6.071, 24.41], [1.922, 7.187, 19.943], [7.269, 1.553, 18.866], [2.104, 9.63, 20.728], [7.312, 0.494, 22.586], [5.559, 3.257, 24.358], [9.061, 3.254, 24.366], [2.059, 9.883, 22.874], [2.057, 8.51, 24.347], [0.309, 8.47, 22.394], [7.311, 7.216, 23.983], [0.309, 0.497, 22.588], [9.06, 4.626, 22.891], [7.319, 3.217, 22.405], [5.556, 8.511, 24.353], [1.605, 0.836, 16.884], [3.811, 8.471, 22.394], [2.106, 1.813, 20.49], [3.794, 2.99, 20.269], [9.177, 5.139, 16.894], [7.402, 9.561, 18.686], [5.6, 0.39, 18.949], [5.581, 7.088, 20.602], [7.315, 8.466, 22.396], [3.809, 5.743, 22.598], [7.253, 4.26, 14.66], [3.813, 0.497, 22.59], [5.56, 4.631, 22.888], [2.062, 3.256, 24.358], [5.638, 0.283, 16.934], [9.069, 1.881, 20.561], [3.761, 9.604, 18.71], [0.308, 7.218, 23.98], [3.724, 1.648, 18.446], [3.791, 8.196, 20.173], [9.059, 0.81, 24.404], [9.009, 9.587, 20.747], [7.312, 5.743, 22.597], [2.057, 4.63, 22.887], [3.812, 3.219, 22.401], [2.256, 5.415, 18.458], [7.199, 6.779, 18.573], [8.922, 2.765, 12.919], [7.203, 10.323, 12.377], [2.909, 6.804, 12.754], [7.796, 6.124, 15.634], [2.123, 3.586, 16.822], [0.838, 10.171, 14.597], [4.383, 8.686, 16.449], [0.306, 1.733, 18.82], [4.046, 0.866, 13.125], [7.583, 10.391, 15.935], [2.121, 8.667, 16.445], [-0.092, 2.925, 16.84], [9.295, 7.136, 19.927], [1.765, 5.272, 10.948], [4.101, 6.892, 18.526]]}, "notes_on_the_results": {"known_limit": "Where our DFT code holds a lanthanide's 4f shell in the core, it uses pslibrary's PAW files with an added f projector. That projector was set by agreement with VASP, so a repeat in VASP isn't wholly independent. "}, "run_times": ["melt and quench of 2 cells with the learned potential PET-MAD, 64 runs (161 atoms): 2,015 to 6,331 s each on 4 vCPUs (AMD EPYC, Intel Xeon).", "r²SCAN relaxation in our DFT code, 127 runs (161 atoms): 126 to 974 s each on 16 vCPUs (AMD EPYC, Intel Xeon).", "HSE06 single point in our DFT code, 4 runs (161 atoms): 677 to 1,255 s each on 16 vCPUs (AMD EPYC, Intel Xeon)."]}